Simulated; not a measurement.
{"material": "amorphous SiO₂/largely crystalline HfO₂ with an oxide layer of 75% Nb and 25% Te", "family": "dipole layers between amorphous silica and largely crystalline hafnia", "design": {"dopant": "Te", "codopant": "Nb", "share": 75}, "added_cations_1e14_per_cm2": {"Nb": 5.44, "Te": 1.81}, "method": "Learned potentials made this structure. NEP89 quenched the two films, and PET-MAD relaxed them, and then, with every mass set to 25 u, melted the middle of the stack at 5000 K, held it at 3200 K for 4.5 ps, cooled it to 1400 K in 9 ps and then to 100 K, and relaxed it. r²SCAN at 500 eV (PAW, Γ point, dipole correction) then relaxed it for up to 12 steps, towards 0.12 eV/Å. Atoms tagged 0 stayed where the potentials put them, and those tagged 2 moved as one body. The undoped stacks' and crystalline oxides' values were calculated beforehand in the DFT code, with the same PAW files. A threshold shift is the vacuum step of a blank, which is the same stack with a layer of HfO₂, less this stack's.", "check_against_measurements": "This method missed its check: for six elements, differences between mean shifts were 0.32 V off, where 0.25 was allowed and predicting no change gives 0.44. That supports a large change's direction, and not its size. The other quantities are unchecked. No measured shift was compared for Nb. No measured shift was compared for Te.", "limits": "There is no silicon channel, gate metal or fixed charge, and the layer was put at the interface by hand. The potentials have no explicit long-range electrostatics. PET-MAD's energies favour large dipoles more than r²SCAN's do, so it probably exaggerates differences between layers. The slab's free faces can set its gap. The melt's height is fixed by an assumed volume for each oxide, which the added thickness mostly repeats.", "note": "This is one small glass. Its step scatters from glass to glass by 0.6 to 1.2 V, depending on the layer, so only the mean of many is a prediction. A state's shares are as the DFT code divides it among the atoms, and another division would give other shares.", "zero_of_the_shifts": "The blank only adds HfO₂ to HfO₂, which should shift nothing, yet its vacuum step lies 0.26 ± 0.05 V from that of the stack with no layer, for an unknown cause. So the zero of these shifts is unsure by about that much, and those from the blank were mostly more negative than the measured ones.", "threshold_shift_of_all_cells_V": {"mean": -0.487, "standard_error": 0.064, "cells": 126, "mean_from_the_stack_with_no_layer": -0.21}, "r2SCAN": {"vacuum_step_hafnia_less_silica_eV": -0.856, "slab_gap_eV": 2.89, "highest_filled_state_shares": {"O": 0.95, "Si": 0.0, "Hf": 0.04, "Nb": 0.0, "Te": 0.0}, "lowest_empty_state_shares": {"O": 0.33, "Si": 0.01, "Hf": 0.02, "Nb": 0.63, "Te": 0.01}, "threshold_shift_V": 0.122, "largest_force_left_eV_per_angstrom": 0.113, "dopants": {"Nb": {"effective_coordination_number": 4.75, "oxygen_bond_angstrom": 1.92, "share_of_its_oxygens_on_Si": 0.28, "share_of_its_oxygens_on_Hf": 0.48}, "Te": {"effective_coordination_number": 3.02, "oxygen_bond_angstrom": 1.927, "share_of_its_oxygens_on_Si": 0.0, "share_of_its_oxygens_on_Hf": 0.5}}, "Si_O_Si_bridges": 41, "oxygens_on_one_Si": 14, "O_O_bonds": 0}, "structure_from_the_learned_potentials": {"cell_angstrom": [10.5, 10.5, 30.0], "elements": "O O Si O O O O O O O Si O O O Si Si O O Si Si O O Si Si O O Si O Si Si O Si Si Si Si Si O Si Si O Si O Si O O O O O Si O O O O O O Si O O O O O O O Si O O Si O O O O O O Hf Hf Hf O O O Hf O O O O O Hf O O O Hf Hf Hf O O O Hf O O O O O Hf O O O O O O O Hf O O O O Hf O Hf O O Hf Hf O O O Hf O O O O O Hf O Hf Hf Hf Hf O Hf O O O Hf O Hf O O O Nb Nb O Te Te Nb Nb O Nb Nb O O O O O O O O O O O O O O", "tags": "101000101101001011110110100000111000111111111010111100001000001000010111221122212111221111121222212112122121221211111212211122222221111211122221111111111111111111111111111", "positions_angstrom": [[8.629, 8.993, 10.031], [10.096, 2.97, 6.14], [1.315, 10.028, 11.298], [10.276, 7.886, 8.263], [8.275, 9.634, 7.619], [0.673, 5.413, 7.381], [8.214, 4.578, 10.54], [6.567, 9.819, 5.475], [1.105, 6.25, 9.837], [0.105, 9.087, 11.866], [7.968, 6.648, 6.489], [6.461, 6.432, 10.772], [10.433, 0.871, 7.684], [6.603, 4.826, 8.481], [6.587, 7.478, 11.999], [10.237, 1.318, 6.129], [0.056, 2.691, 14.132], [2.681, 7.324, 17.304], [2.491, 8.657, 18.121], [1.471, 4.94, 10.73], [8.426, 7.992, 5.633], [3.805, 2.085, 11.132], [5.32, 2.545, 11.547], [3.906, 7.888, 8.039], [2.837, 9.588, 11.602], [9.047, 0.356, 5.505], [1.273, 0.52, 8.515], [5.052, 3.951, 6.659], [8.095, 9.594, 6.007], [8.754, 8.41, 8.571], [5.654, 3.955, 10.811], [3.843, 8.342, 11.214], [3.143, 2.656, 9.758], [2.573, 0.771, 5.975], [4.541, 2.48, 7.11], [5.128, 10.182, 6.14], [5.385, 8.57, 11.796], [8.0, 1.553, 11.78], [9.008, 9.178, 11.583], [6.385, 6.915, 13.521], [6.708, 4.961, 10.11], [3.191, 7.09, 11.959], [10.178, 3.104, 17.723], [2.707, 4.195, 9.981], [1.715, 5.117, 12.325], [2.347, 10.496, 7.411], [6.471, 1.464, 11.209], [4.578, 6.407, 7.89], [9.367, 3.529, 10.115], [0.232, 3.906, 10.852], [8.12, 7.994, 12.233], [8.933, 2.039, 10.536], [7.896, 7.128, 8.058], [5.435, 1.147, 6.822], [3.135, 2.264, 6.314], [9.962, 4.317, 7.102], [8.484, 0.068, 12.165], [4.354, 2.448, 8.716], [2.32, 7.533, 7.8], [6.473, 6.124, 6.132], [8.878, 5.3, 6.379], [1.109, 0.936, 5.294], [4.019, 8.35, 9.591], [0.96, 6.769, 8.275], [9.624, 3.639, 8.549], [4.681, 8.892, 7.025], [5.628, 5.337, 7.282], [1.85, 1.858, 9.232], [3.78, 10.468, 5.216], [1.15, 1.024, 11.928], [8.122, 2.542, 13.036], [1.04, 9.979, 9.701], [5.678, 5.622, 22.774], [6.933, 2.12, 24.355], [5.407, 1.967, 20.596], [8.589, 3.412, 14.765], [8.402, 5.624, 22.96], [5.679, 2.121, 22.773], [5.641, 0.371, 24.73], [2.272, 5.321, 17.276], [5.64, 7.377, 24.729], [4.706, 1.337, 15.857], [6.651, 0.092, 20.261], [6.142, 5.628, 19.954], [0.386, 3.873, 24.721], [9.518, 7.372, 23.248], [5.435, 6.682, 16.319], [10.215, 7.545, 20.729], [7.332, 2.576, 20.048], [5.155, 9.143, 20.45], [0.713, 1.884, 20.682], [6.936, 9.119, 24.355], [1.64, 0.22, 20.756], [3.154, 2.123, 22.969], [5.682, 9.118, 22.772], [9.516, 3.872, 23.247], [0.387, 0.372, 24.722], [8.077, 7.395, 16.982], [8.403, 9.122, 22.961], [6.798, 4.41, 17.889], [7.3, 1.177, 17.563], [4.266, 7.375, 23.259], [2.247, 0.43, 14.522], [8.083, 7.371, 24.778], [2.828, 3.873, 24.781], [4.608, 7.416, 21.239], [5.64, 3.875, 24.73], [4.817, 2.164, 18.755], [8.081, 3.872, 24.774], [1.678, 9.121, 24.355], [2.198, 6.699, 20.781], [0.386, 7.372, 24.722], [2.035, 5.506, 15.24], [5.867, 8.269, 18.802], [4.149, 5.579, 20.49], [8.77, 9.524, 18.392], [5.854, 2.796, 17.244], [0.429, 5.616, 22.765], [10.193, 1.842, 18.834], [1.68, 5.62, 24.354], [6.935, 5.622, 24.355], [0.935, 8.777, 18.726], [4.311, 0.388, 21.166], [9.369, 4.232, 18.526], [9.517, 0.373, 23.249], [3.151, 9.125, 22.969], [2.827, 0.373, 24.784], [3.152, 5.624, 22.968], [0.426, 2.12, 22.767], [8.083, 0.371, 24.777], [4.267, 0.373, 23.26], [2.983, 9.884, 17.13], [6.496, 6.551, 18.098], [1.424, 8.7, 20.81], [7.903, 4.49, 19.802], [4.268, 3.875, 23.258], [1.567, 3.732, 20.479], [8.336, 0.795, 19.507], [2.909, 3.084, 13.961], [0.428, 9.118, 22.767], [8.399, 2.122, 22.961], [1.68, 2.122, 24.354], [2.826, 7.373, 24.782], [0.598, 5.452, 20.57], [4.19, 3.864, 16.394], [5.298, 2.713, 13.13], [3.251, 8.913, 19.542], [3.767, 10.359, 15.522], [4.653, 3.793, 14.57], [9.061, 5.338, 14.888], [9.292, 7.23, 14.986], [7.504, 9.801, 16.838], [4.979, 7.348, 14.714], [2.103, 6.435, 13.647], [9.511, 0.666, 21.089], [9.752, 7.513, 18.333], [1.546, 1.924, 13.561], [0.396, 7.185, 13.821], [3.172, 7.925, 14.496], [9.287, 2.69, 16.437], [5.255, 9.264, 15.014], [4.44, 3.715, 21.162], [10.468, 7.413, 16.477], [3.703, 5.293, 18.64], [9.456, 4.166, 21.136], [4.304, 5.513, 13.986], [8.383, 6.525, 19.214], [8.726, 9.99, 15.513], [1.151, 3.642, 17.366], [6.543, 3.5, 15.255], [0.589, 6.105, 18.567]]}, "structure_after_r2SCAN": {"cell_angstrom": [10.5, 10.5, 30.0], "elements": "O O Si O O O O O O O Si O O O Si Si O O Si Si O O Si Si O O Si O Si Si O Si Si Si Si Si O Si Si O Si O Si O O O O O Si O O O O O O Si O O O O O O O Si O O Si O O O O O O Hf Hf Hf O O O Hf O O O O O Hf O O O Hf Hf Hf O O O Hf O O O O O Hf O O O O O O O Hf O O O O Hf O Hf O O Hf Hf O O O Hf O O O O O Hf O Hf Hf Hf Hf O Hf O O O Hf O Hf O O O Nb Nb O Te Te Nb Nb O Nb Nb O O O O O O O O O O O O O O", "tags": "101000101101001011110110100000111000111111111010111100001000001000010111221122212111221111121222212112122121221211111212211122222221111211122221111111111111111111111111111", "positions_angstrom": [[8.609, 8.949, 10.045], [10.096, 2.97, 6.14], [1.305, 9.949, 11.296], [10.276, 7.886, 8.263], [8.275, 9.634, 7.619], [0.673, 5.413, 7.381], [8.205, 4.542, 10.543], [6.567, 9.819, 5.475], [1.124, 6.249, 9.836], [0.105, 8.984, 11.848], [7.968, 6.648, 6.489], [6.469, 6.42, 10.735], [10.433, 0.871, 7.684], [6.603, 4.826, 8.481], [6.58, 7.436, 11.989], [10.237, 1.318, 6.129], [-0.012, 2.363, 14.343], [2.604, 6.868, 17.419], [2.362, 8.208, 18.21], [1.47, 4.935, 10.732], [8.426, 7.992, 5.633], [3.83, 2.031, 11.107], [5.334, 2.51, 11.525], [3.906, 7.888, 8.039], [2.828, 9.515, 11.585], [9.047, 0.356, 5.505], [1.273, 0.52, 8.515], [5.052, 3.951, 6.659], [8.095, 9.594, 6.007], [8.754, 8.41, 8.571], [5.65, 3.934, 10.807], [3.882, 8.288, 11.263], [3.147, 2.638, 9.767], [2.573, 0.771, 5.975], [4.541, 2.48, 7.11], [5.128, 10.182, 6.14], [5.445, 8.582, 11.758], [8.022, 1.505, 11.763], [9.002, 9.11, 11.598], [6.32, 6.744, 13.447], [6.704, 4.939, 10.109], [3.35, 7.086, 12.175], [10.003, 2.644, 17.848], [2.71, 4.175, 10.012], [1.72, 5.16, 12.316], [2.347, 10.496, 7.411], [6.497, 1.442, 11.181], [4.578, 6.407, 7.89], [9.371, 3.512, 10.117], [0.226, 3.914, 10.856], [8.106, 7.945, 12.269], [8.967, 2.012, 10.535], [7.896, 7.128, 8.058], [5.435, 1.147, 6.822], [3.135, 2.264, 6.314], [9.962, 4.317, 7.102], [8.508, 0.021, 12.161], [4.354, 2.448, 8.716], [2.32, 7.533, 7.8], [6.473, 6.124, 6.132], [8.878, 5.3, 6.379], [1.109, 0.936, 5.294], [4.003, 8.272, 9.622], [0.96, 6.769, 8.275], [9.624, 3.639, 8.549], [4.681, 8.892, 7.025], [5.628, 5.337, 7.282], [1.846, 1.854, 9.238], [3.78, 10.468, 5.216], [1.131, 0.914, 12.0], [8.127, 2.476, 13.033], [1.03, 9.975, 9.698], [5.428, 5.079, 22.862], [6.683, 1.577, 24.443], [5.19, 1.443, 20.68], [8.507, 3.135, 14.873], [8.151, 5.081, 23.048], [5.429, 1.578, 22.861], [5.391, -0.172, 24.818], [2.025, 4.914, 17.349], [5.389, 6.834, 24.817], [4.595, 0.83, 15.988], [6.448, -0.414, 20.354], [5.896, 5.121, 20.007], [0.136, 3.33, 24.81], [9.267, 6.83, 23.336], [5.52, 6.323, 16.294], [9.994, 7.136, 20.628], [7.124, 2.077, 20.175], [4.972, 8.606, 20.57], [0.502, 1.346, 20.784], [6.685, 8.576, 24.443], [1.456, -0.287, 20.87], [2.903, 1.58, 23.057], [5.432, 8.574, 22.86], [9.266, 3.329, 23.335], [0.137, -0.171, 24.81], [8.022, 6.948, 17.141], [8.153, 8.578, 23.049], [6.678, 3.923, 17.98], [7.146, 0.685, 17.648], [4.015, 6.832, 23.348], [2.146, 0.086, 14.63], [7.833, 6.828, 24.866], [2.578, 3.33, 24.87], [4.357, 6.879, 21.325], [5.39, 3.332, 24.818], [4.67, 1.71, 18.821], [7.83, 3.33, 24.862], [1.428, 8.578, 24.443], [1.921, 6.16, 20.872], [0.136, 6.829, 24.81], [1.904, 5.213, 15.273], [5.709, 7.755, 18.913], [3.92, 5.04, 20.562], [8.602, 9.068, 18.518], [5.698, 2.321, 17.299], [0.179, 5.074, 22.854], [10.01, 1.343, 18.915], [1.429, 5.077, 24.442], [6.685, 5.08, 24.443], [0.808, 8.329, 18.796], [4.109, -0.145, 21.25], [9.28, 3.756, 18.767], [9.266, -0.17, 23.337], [2.901, 8.582, 23.057], [2.577, -0.17, 24.872], [2.902, 5.081, 23.056], [0.176, 1.577, 22.855], [7.832, -0.172, 24.865], [4.017, -0.17, 23.348], [2.875, 9.438, 17.239], [6.398, 6.084, 18.185], [1.252, 8.187, 20.891], [7.67, 3.994, 19.914], [4.018, 3.332, 23.346], [1.34, 3.209, 20.58], [8.121, 0.319, 19.625], [2.861, 2.791, 13.998], [0.178, 8.575, 22.855], [8.149, 1.579, 23.049], [1.43, 1.579, 24.442], [2.575, 6.83, 24.87], [0.338, 4.869, 20.6], [4.096, 3.425, 16.427], [5.303, 2.677, 13.11], [3.087, 8.414, 19.656], [3.635, 9.868, 15.6], [4.58, 3.556, 14.625], [9.059, 5.025, 15.018], [9.245, 6.935, 15.124], [7.372, 9.332, 16.951], [4.976, 7.056, 14.74], [2.061, 6.292, 13.796], [9.306, 0.136, 21.18], [9.598, 7.084, 18.495], [1.479, 1.616, 13.732], [0.353, 7.055, 13.967], [3.121, 7.731, 14.751], [9.052, 2.333, 16.576], [5.258, 8.937, 15.048], [4.21, 3.178, 21.247], [10.395, 7.076, 16.608], [3.393, 4.722, 18.736], [9.214, 3.644, 21.26], [4.189, 5.302, 14.078], [8.202, 5.995, 19.343], [8.636, 9.504, 15.669], [0.96, 3.182, 17.416], [6.441, 3.152, 15.341], [0.427, 5.636, 18.612]]}, "run_times": ["melt and quench of 2 cells with the learned potential PET-MAD, 64 runs (171 atoms): 3,088 to 7,959 s each on 4 vCPUs (AMD EPYC, Intel Xeon).", "r²SCAN relaxation, 128 runs (171 atoms): 127 to 1,144 s each on 16 vCPUs (AMD EPYC, Intel Xeon).", "HSE06 single point, 4 runs (171 atoms): 452 to 833 s each on 16 vCPUs (AMD EPYC, Intel Xeon)."]}